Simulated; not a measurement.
{"formula": "Hf3Nb2In3", "space_group": "Immm", "property": "orbital make-up of the electronic states", "method": {"name": "r²SCAN, with Löwdin's projections of the states", "program": "our DFT code", "known_error": "In our tests on 61 crystals, our DFT code and VASP agreed within 0.05 eV on a centre and 1 point on a share nine times in ten, but another choice of orbitals often changes a share by 10 to 60% of itself, and typically moves a centre by 0.1 eV, or by 0.3 for an early metal's d and 0.7 for a metal's p."}, "notes": ["Our DFT code projects the states on free atoms' orbitals, made orthogonal by Löwdin's method, and our own script averages over energy, so counts and shares are approximate.", "A shell's centre is the mean energy of the middle 80% of its filled states, over all its element's atoms, and its marks are the means around their 10% and 90% points. Its count includes its share of the bonds, so a formally empty shell has one too.", "Energies are from the Fermi level, and states are counted down to −17 eV. A shell may have gaps between its marks, so its centre is a mean and needn't be a level. Weight in a distant band can pull a mark far out, and the centre too.", "Densities of states are of both spins, and are converged to about 5%, except beside narrow peaks and in dips. Those at the Fermi level are averaged over about 0.1 eV, so beside a steep edge they take in its tail.", "The rest of the states lies in shells that aren't named, such as most elements' outer s, or in no orbital, as between the atoms. Most metals' empty p shells aren't projected on, so their neighbours' counts and shares take in part of that weight.", "These states are calculated without spin–orbit coupling, which would split Hf 5d and In 5p."], "caution": "The crystal's structure or ground state is in some doubt; see the notes after the results.", "structure": {"cell": {"a": 3.972, "b": 4.453, "c": 18.614}, "sites": [["Hf", "2a", 0, 0, 0], ["Hf", "4j", 0.5, 0, 0.3743], ["Nb", "4i", 0, 0, 0.2521], ["In", "2c", 0.5, 0.5, 0], ["In", "4j", 0.5, 0, 0.1333]], "relaxed_in": "r²SCAN", "starting_structure": "a calculated one from the Alexandria database"}, "values": {"filled_shells": {"Hf 5d": {"electrons_per_atom": 3.1, "centre_eV": -1.87, "lower_mark_eV": -5.3, "upper_mark_eV": -0.3}, "Nb 4d": {"electrons_per_atom": 4.3, "centre_eV": -1.75, "lower_mark_eV": -3.9, "upper_mark_eV": -0.4}, "In 5s": {"electrons_per_atom": 1.0, "centre_eV": -6.39, "lower_mark_eV": -8.3, "upper_mark_eV": -3.2}, "In 5p": {"electrons_per_atom": 2.3, "centre_eV": -2.85, "lower_mark_eV": -6.3, "upper_mark_eV": -0.9}}, "states_at_the_fermi_level_per_eV_per_atom": 0.7, "mean_states_per_eV_per_atom_in_ranges_from_the_fermi_level": {"−1.5 to 0 eV": 0.82, "−0.3 to 0 eV": 0.7, "0 to 0.3 eV": 0.74, "0 to 1.5 eV": 0.66}, "shares_at_the_fermi_level_percent": {"Hf 5d": 51, "Nb 4d": 35, "In 5p": 7, "In 5s": 1, "the rest": 6}, "states_at_the_fermi_level_per_eV_per_atom_of_its_element": {"Hf 5d": 0.95, "Nb 4d": 0.99, "In 5s": 0.021, "In 5p": 0.14}}, "ground_state": {"method": "r²SCAN", "program": "our DFT code", "energy_above_hull_meV_per_atom": 43, "magnetic_order": "none"}, "notes_on_the_results": {"notes": ["Within 1.5 eV of the Fermi level the density of states, per eV and atom and averaged over about 0.1 eV, is highest (1.40) at the lower end of that range. Within 1.5 eV of the Fermi level it is lowest (0.54) at +1.15 eV.", "The remaining notes are on the crystal's structure and ground state.", "Another structure of this formula, one built by analogy with a form of Hf₃Nb₂Ga₃, in space group P6_3/mcm, lies 15 meV per atom below the crystal."]}, "run_times": {"this_property": ["Our DFT code, r²SCAN single point with density of states (8 atoms, 9×9×9 k-mesh, 17×17×17 k-mesh for the density of states): 51 s on 16 vCPUs (AMD EPYC)."]}}